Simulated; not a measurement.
{"title": "A matched pair for the selective deposition of Ru: Ru(dmpd)₂, with no inhibitor, on Ru(0001) and on AlN", "precursor": "Ru(dmpd)₂ [bis(2,4-dimethylpentadienyl)ruthenium]", "co-reactant": "H₂ [hydrogen]", "series": ["Selective deposition: each precursor, with no inhibitor, on two surfaces. The first is bare Ru(0001), and the second is AlN(0001), with NH₂ on three in four of the top Al atoms and NH₃ on the rest", "Selective deposition: Ru(dmpd)₂ [bis(2,4-dimethylpentadienyl)ruthenium], with no inhibitor, on two surfaces. The first is bare Ru(0001), and the second is each member in turn"], "method": "Plane-wave PAW DFT, on periodic slabs. Learned potentials quenched any glass and proposed the poses and paths, and r²SCAN+rVV10 refined the lowest, so it gives the structures, bond lengths and charges. The other functionals' energies are single points on those structures, with hybrids only where the slab has a gap. A lower pose or path may exist, and only a few sorts of first reaction were searched.", "known_errors": "Such calculations failed our test of whether they predict a measured selectivity. A kinetic rule, which we fixed beforehand, turned their energies into a call of growth on one surface, on the other, or with no selectivity. It was right for 22 of 50 published cases (44%), where always saying “no selectivity” is right for 25. Of the 25 selective cases it got 6 and had 3 backwards, and it called 9 of the other 25 selective. Where all the functionals agreed it was right for 19 of 38. On 24 further cases it got 11, as does that same guess. This tests the slabs, the energies and that rule together, and says nothing of any one energy's accuracy. The simpler comparisons of rates that are given here weren't tested themselves, and neither they nor the methods' agreement should be read as a forecast of whether or where a film grows. Each surface is one small, ideal patch, which is taken to stay as it is. A rate is that of the most reactive site that was found, however scarce, so a face with few such sites can seem as reactive as one with many. Steps, grain boundaries, dirt, later reactions, the precursor's decomposition in the gas and the growth of nuclei are left out, so a ratio of first steps' rates isn't a film's selectivity. This method's transition states missed our check against measurements: r²SCAN+rVV10 put 18 of 19, mostly of small molecules on silicon and metals, lower against the gas than experiments do, and was off by 0.38 eV on average (76% of their mean size, or 3.7 decades in a rate at 250 °C), and rev-vdW-DF2 by 0.30 eV (59%). A second check judged r²SCAN+rVV10's mean errors by pass marks that we fixed beforehand. Its measurements are mostly of small molecules, and its desorptions mostly of weakly bound ones, near 200 K. The 55 free-energy barriers to desorption from metals were 22% off, mostly too high, which passes, but is no better than guessing one value for all (rev-vdW-DF2 was 30% off, mostly too low, and misses). Without Au and Ag r²SCAN+rVV10's error is 32%, which would miss. The 31 on bare oxides and graphite were 18% off, which passes (rev-vdW-DF2 was 29% off, and misses). The 20 prefactors of desorption were 1.5 decades off, mostly too high, which only just passes, but is no better than guessing one value for all. The 16 free-energy barriers to a first reaction on metals were 26% off, mostly too low, which misses (rev-vdW-DF2 was 26% off, mostly too low, and misses). The 14 free-energy barriers to a layer's decomposition on metals were 51% off, mostly too high, which misses, and is no better than guessing one value for all (rev-vdW-DF2 was 50% off, and misses). The worst was four times too high, in a perfect layer that left its fragments no free site, and 3 more layers gave no value. The 10 chances that a precursor reacts at a collision were 4.2 decades off, too high in 8, which misses, and is no better than guessing one value for all (rev-vdW-DF2 was 4.0 decades off, too high in 8, and misses). About half of those references are our estimates from the dose that saturates a face, whereas the calculation is for its best site. The 12 chances that H₂ or CH₄ reacts at a collision with a metal were 1.6 decades off, too high in 12, which passes (rev-vdW-DF2 was 1.0 decades off, too high in 10, and passes). The 43 full layers' densities were 27% off, which misses. On metals the outcome was right for 42 of 43 molecules that react on heating, and 18 of 27 that leave whole, which misses. Another 5 of its slowest cases hadn't ended. No rate was checked for a precursor of Mo, Ru or Hf, on a native oxide, or for any precursor on a layer.", "definitions": "Energies are electronic ones, in eV, with no zero-point term. A binding energy, a top and a reaction energy count from the surface and the molecule apart, and are negative where they lie lower. A reaction's top is its highest saddle, or what stands in for one, and its products may lie higher still. Its barrier is that top above the whole molecule's bound state, as it's given. No barrier was searched between that state and the gas or a path's start, so the desorption barrier is taken as the binding's size. A reaction's values are those of the site where its path was followed, and its product may lie lower at another. A table of the fastest reaction's rates takes each method's own fastest at each temperature. A star marks what is bound to the surface, and ·H a molecule or ligand that has taken up a hydrogen.", "rates": {"about": "Rates are by transition-state theory, from each named method's energies on r²SCAN+rVV10's structures, with a value for each temperature. The spread is the range of the methods' logarithms. rev-vdW-DF2 and optB88-vdW are close kin, so their agreement shows little. Gases are ideal, with their translation, rigid rotation, symmetry number and spin. Calculated vibrations are r²SCAN+rVV10's harmonic ones, of the whole molecule and of the surface's light atoms that it engages. A small imaginary one counts as real, and any under 50 cm⁻¹ is raised to that. Every site is taken to cover 0.2 nm², to match the calculated one, to ignore its neighbours and to trap each molecule that strikes it while it's empty. Desorption follows from that by detailed balance. “At once” marks a constant over kT/h, about 10¹³ s⁻¹, where this theory fails and no spread is given. A reaction's rate is how fast an unreacted site is converted for good, if that were its only reaction. A product can fall back until its by-product leaves, or until a further step uses it up, which is assumed to take a second. Only the time that a site spends unreacted is counted, so a rate can exceed that step's. An H atom that splits off an arriving molecule on a metal is assumed not to return. The rate includes the wait for a molecule, so it can't exceed the collisions, and methods that all reach that limit may still differ on the barrier. Tunnelling, other conformers and a weakly bound molecule's free gliding are left out, so the spread isn't the whole error. These are single steps on an ideal face, and not rates of growth.", "celsius": [150, 250, 350], "pressures_Pa": {"precursor": 10, "co-reactant": 100}}, "surfaces": {"Ru(0001)": {"is": "bare Ru(0001)", "work_function_eV": {"r²SCAN+rVV10": 5.15}}, "AlN": {"is": "AlN(0001), with NH₂ on three in four of the top Al atoms and NH₃ on the rest", "note": "The slab is undoped, so the field of the crystal's spontaneous polarisation isn't screened by carriers. Its lowest empty level lies at its back, which narrows its gap and can take an adsorbate's electron.", "slab's_band_edges_from_the_vacuum_eV": {"r²SCAN+rVV10": {"highest_filled": -5.23, "lowest_empty": -2.34}, "HSE06-D3(BJ)": {"highest_filled": -5.87, "lowest_empty": -2.4}}}}, "precursor_on_the_clean_surfaces": {"Ru(0001)": {"cell": "1.01 nm², 64 atoms before the gas, 3×3 k-points and 510 eV", "doubts": ["Some of these results are doubtful; see the notes after them."], "whole_molecule": {"held_by": "3 bonds between its Ru and the face's Ru and 8 bonds between its C and the face's Ru", "shortest_distances_Å": {"its Ru to the face's Ru": 2.62, "its C to the face's Ru": 2.16}, "its_most_stretched_bond": "Ru–C, by 91%", "bader_charge_of_the_bound_molecule_e": -0.93, "binding_energy_eV": {"r²SCAN+rVV10": -3.71, "rev-vdW-DF2": -3.01, "optB88-vdW": -2.71, "spread": "1.00 eV (27%)"}, "vibrations": "calculated", "desorption": {"log10_prefactor_per_second_at_250_C": 19.7, "log10_rate_constant_per_second": {"r²SCAN+rVV10": [-27.1, -18.2, -12.1], "rev-vdW-DF2": [-18.8, -11.4, -6.5], "optB88-vdW": [-15.1, -8.5, -4.0], "spread": [12.0, 9.7, 8.1]}}}, "fastest_reaction_by_r²SCAN+rVV10_at_250_C": {"equation": "Ru(dmpd)₂ → C₁₄H₂₁Ru* + H*, by C–H scission", "doubts": ["Some of these results are doubtful; see the notes after them."], "sort": "scission of one of its C–H bonds", "lengths_at_its_top_Å": {"C–H, parting": 1.42}, "bader_charge_of_the_gas's_atoms_at_its_end_e": -1.31, "barrier_eV": {"r²SCAN+rVV10": 0.06, "rev-vdW-DF2": 0.06, "optB88-vdW": 0.1, "spread": "0.04 eV"}, "top_eV": {"r²SCAN+rVV10": -3.65, "rev-vdW-DF2": -2.96, "optB88-vdW": -2.6, "spread": "1.05 eV (29%)"}, "reaction_energy_eV": {"r²SCAN+rVV10": -4.45, "rev-vdW-DF2": -3.7, "optB88-vdW": -3.37, "spread": "1.08 eV (24%)"}, "vibrations": "calculated", "notes_on_the_results": {"doubts": ["On its path the molecule comes near its periodic image, so the values include that contact.", "Its reaction energy is that of a lower form of the product, to which no way was calculated."]}}, "log10_rate_of_the_fastest_reaction_per_site_per_second": {"r²SCAN+rVV10": [4.2, 4.1, 4.1], "rev-vdW-DF2": [4.2, 4.1, 4.1], "optB88-vdW": [4.2, 4.1, 4.1], "spread": [0.0, 0.0, 0.0]}, "notes_on_the_results": {"doubts": ["The bound molecule comes within 2.5 Å of its periodic image, so its energy includes that contact.", "The bound molecule has a bond far longer than in the gas (Ru–C, by 91%), so it's only loosely called whole. Its binding, and the barriers that count from it, are those of a molecule that has already opened or partly come apart."]}}, "AlN": {"cell": "1.00 nm², 144 atoms before the gas, 1×1 k-points and 510 eV", "whole_molecule": {"held_by": "no bond or hydrogen bond, going by distances", "shortest_distances_Å": {"its H to the face's H": 2.24}, "bader_charge_of_the_bound_molecule_e": 0.0, "binding_energy_eV": {"r²SCAN+rVV10": -0.73, "rev-vdW-DF2": -0.61, "optB88-vdW": -0.87, "HSE06-D3(BJ)": -0.73, "ωB97M-V": -0.85, "spread": "0.26 eV (36%)"}, "vibrations": "calculated", "desorption": {"log10_prefactor_per_second_at_250_C": 17.4, "log10_rate_constant_per_second": {"r²SCAN+rVV10": [9.9, 11.3, 12.3], "rev-vdW-DF2": [11.3, 12.5, "at once"], "optB88-vdW": [8.3, 10.0, 11.2], "HSE06-D3(BJ)": [10.0, 11.4, 12.3], "ωB97M-V": [8.5, 10.2, 11.4], "spread": [3.0, 2.5, null]}}}, "fastest_reaction_by_r²SCAN+rVV10_at_250_C": {"equation": "N–H* + Ru(dmpd)₂ → N–Ru(dmpd)* + Hdmpd", "doubts": ["Its rate, and any one energy for its whole equation, let the by-product leave as the product takes its settled form, which has more bonds to the face. No barrier to that was searched for, so the rate is an upper limit.", "Some of these results are doubtful; see the notes after them."], "sort": "exchange of its dmpd with the face's N–H", "lengths_at_its_top_Å": {"N–H, parting": 3.15, "H–C, forming": 1.08, "Ru–N, forming": 2.36}, "barrier_eV": {"r²SCAN+rVV10": 2.68, "rev-vdW-DF2": 2.59, "optB88-vdW": 2.48, "HSE06-D3(BJ)": 2.92, "ωB97M-V": 2.83, "spread": "0.44 eV (16%)"}, "top_eV": {"r²SCAN+rVV10": 1.95, "rev-vdW-DF2": 1.98, "optB88-vdW": 1.61, "HSE06-D3(BJ)": 2.19, "ωB97M-V": 1.98, "spread": "0.58 eV (30%)"}, "reaction_energy_with_the_by_product_in_the_gas_eV": {"r²SCAN+rVV10": -0.02, "rev-vdW-DF2": 0.15, "optB88-vdW": -0.12, "HSE06-D3(BJ)": -0.19, "ωB97M-V": -0.29, "spread": "0.44 eV"}, "vibrations": "calculated", "log10_prefactor_per_second_at_250_C": 12.7, "notes_on_the_results": {"doubts": ["Another proposed path, which might be lower, came to nothing in DFT."]}}, "log10_rate_of_the_fastest_reaction_per_site_per_second": {"r²SCAN+rVV10": [-25.0, -20.4, -17.3], "rev-vdW-DF2": [-25.3, -20.7, -17.5], "optB88-vdW": [-20.9, -17.1, -14.5], "HSE06-D3(BJ)": [-27.9, -22.7, -19.2], "ωB97M-V": [-25.4, -20.7, -17.5], "spread": [7.0, 5.6, 4.7]}}}, "co_reactant_on_the_clean_surface": {"Ru(0001)": {"cell": "1.01 nm², 64 atoms before the gas, 3×3 k-points and 510 eV", "doubts": ["Some of these results are doubtful; see the notes after them."], "whole_molecule": {"held_by": "2 bonds between its H and the face's Ru", "shortest_distances_Å": {"its H to the face's Ru": 1.7}, "its_most_stretched_bond": "H–H, by 28%", "bader_charge_of_the_bound_molecule_e": -0.07, "binding_energy_eV": {"r²SCAN+rVV10": -0.68, "rev-vdW-DF2": -0.51, "optB88-vdW": -0.43, "spread": "0.25 eV (37%)"}, "vibrations": "calculated", "desorption": {"log10_prefactor_per_second_at_250_C": 14.7, "log10_rate_constant_per_second": {"r²SCAN+rVV10": [7.1, 8.5, 9.5], "rev-vdW-DF2": [9.1, 10.2, 10.9], "optB88-vdW": [10.1, 11.0, 11.6], "spread": [3.0, 2.5, 2.1]}}}, "fastest_reaction_by_r²SCAN+rVV10_at_250_C": {"equation": "H₂ → H* + H*", "doubts": ["Some of these results are doubtful; see the notes after them."], "sort": "scission of its H–H bond", "lengths_at_its_top_Å": {"H–H, parting": 1.17}, "bader_charge_of_the_gas's_atoms_at_its_end_e": -0.56, "barrier_eV": {"r²SCAN+rVV10": 0.02, "rev-vdW-DF2": 0.03, "optB88-vdW": 0.04, "spread": "0.02 eV"}, "top_eV": {"r²SCAN+rVV10": -0.66, "rev-vdW-DF2": -0.48, "optB88-vdW": -0.38, "spread": "0.28 eV (42%)"}, "reaction_energy_eV": {"r²SCAN+rVV10": -1.38, "rev-vdW-DF2": -1.17, "optB88-vdW": -1.04, "spread": "0.34 eV (25%)"}, "vibrations": "calculated", "notes_on_the_results": {"doubts": ["By r²SCAN+rVV10 at 250 °C its H could return within a second, so its rate holds only if that H is carried off."]}}, "log10_rate_of_the_fastest_reaction_per_site_per_second": {"r²SCAN+rVV10": [6.3, 6.2, 6.2], "rev-vdW-DF2": [6.3, 6.2, 6.2], "optB88-vdW": [6.3, 6.2, 6.2], "spread": [0.0, 0.0, 0.0]}, "notes_on_the_results": {"doubts": ["The bound molecule has a bond far longer than in the gas (H–H, by 28%), so it's only loosely called whole."]}}}, "co_reactant_on_what_the_precursor_leaves_at_250_C": {"AlN": {"the_fragment": "It's the product of N–H* + Ru(dmpd)₂ → N–Ru(dmpd)* + Hdmpd. The fragment is taken as given. By r²SCAN+rVV10 at 250 °C and 10 Pa it forms at 10^-20.4 s⁻¹ for each site. That first reaction has doubts of its own. An atom that is called the face's may be the fragment's.", "cell": "1.00 nm², 162 atoms before the gas, 1×1 k-points and 510 eV", "whole_molecule": {"held_by": "no bond or hydrogen bond, going by distances", "shortest_distances_Å": {"its H to the face's H": 2.5}, "bader_charge_of_the_bound_molecule_e": 0.0, "binding_energy_eV": {"r²SCAN+rVV10": -0.07, "rev-vdW-DF2": -0.08, "optB88-vdW": -0.11, "HSE06-D3(BJ)": -0.08, "spread": "0.04 eV"}, "vibrations": "calculated", "desorption": {"log10_prefactor_per_second_at_250_C": 11.8, "log10_rate_constant_per_second": {"r²SCAN+rVV10": [12.0, 12.0, 11.9], "rev-vdW-DF2": [11.9, 11.9, 11.8], "optB88-vdW": [11.5, 11.6, 11.6], "HSE06-D3(BJ)": [11.8, 11.8, 11.8], "spread": [0.5, 0.4, 0.3]}}}, "fastest_reaction_by_r²SCAN+rVV10_at_250_C": {"equation": "Ru(dmpd)* + H₂ → RuH* + Hdmpd", "doubts": ["Some of these results are doubtful; see the notes after them."], "sort": "transfer of its hydrogen to the fragment's dmpd", "lengths_at_its_top_Å": {"H–H, parting": 0.75, "H–C, forming": 3.11, "Ru–H, forming": 2.86}, "barrier_eV": {"r²SCAN+rVV10": 1.42, "rev-vdW-DF2": 1.45, "optB88-vdW": 1.39, "HSE06-D3(BJ)": 1.35, "spread": "0.10 eV (7%)"}, "top_eV": {"r²SCAN+rVV10": 1.35, "rev-vdW-DF2": 1.37, "optB88-vdW": 1.28, "HSE06-D3(BJ)": 1.27, "spread": "0.10 eV (7%)"}, "reaction_energy_with_the_by_product_in_the_gas_eV": {"r²SCAN+rVV10": 3.13, "rev-vdW-DF2": 3.11, "optB88-vdW": 3.14, "HSE06-D3(BJ)": 2.7, "spread": "0.44 eV (14%)"}, "desorption_barrier_of_the_by_product_eV": {"r²SCAN+rVV10": 2.71, "rev-vdW-DF2": 2.61, "optB88-vdW": 2.65, "HSE06-D3(BJ)": 2.33, "spread": "0.38 eV (14%)"}, "vibrations": "calculated", "log10_prefactor_per_second_at_250_C": 12.5, "notes_on_the_results": {"doubts": ["By r²SCAN+rVV10 at 250 °C its product mostly falls back, so its rate rests on the assumed further step, and would be higher if that is quicker.", "Its saddle is very loose, or another motion's."]}}, "log10_rate_of_the_fastest_reaction_per_site_per_second": {"r²SCAN+rVV10": [-15.1, -13.8, -13.0], "rev-vdW-DF2": [-16.0, -14.6, -13.6], "optB88-vdW": [-15.8, -14.5, -13.5], "HSE06-D3(BJ)": [-14.4, -13.3, -11.5], "spread": [1.6, 1.3, 2.1]}}}, "comparison": {"about": "These are calculated steps on ideal slabs, and no forecast of whether or where a film grows, even where the methods agree. A rule that we built on such steps called 22 of 50 published cases of selective deposition rightly (44%), where always saying “no selectivity” gets 25. What follows comes from the same states as the rates above. The precursor's uptake is how often an empty site gains it for at least a second. Where the bound molecule stays that long, every collision is assumed to count, less any that a calculated saddle before that state turns back. Otherwise it's the collisions times the chance of its likeliest reaction that leaves its central atom there. It has a range where a product can fall back or carry that atom off, or where the whole molecule, if it ignored its neighbours, would fill most sites but leaves within a second, as the further step that uses that state up takes a second or no time. Where r²SCAN+rVV10 has a by-product leave within that second, its calculated exit is the further step, and gives no range.", "log10_of_the_precursor's_uptake_on_Ru(0001)_over_that_on_AlN": {"r²SCAN+rVV10": [29.2, 24.6, 21.3], "rev-vdW-DF2": [29.5, 24.8, 21.5], "optB88-vdW": [25.1, 21.2, 18.6], "spread": [4.4, 3.6, 2.9]}, "at_250_C": "By r²SCAN+rVV10, on Ru(0001) the precursor binds by 3.7 eV and stays, and is assumed to be taken up at every collision, which is an upper limit, as any barrier on its way in is left out. On Ru(0001) its bound state already has a bond far longer than in the gas, and so is partly reacted. On AlN the precursor is taken up by reacting (N–H* + Ru(dmpd)₂ → N–Ru(dmpd)* + Hdmpd), at under 10^-10 s⁻¹. On AlN part of that reaction's way has no calculated top, so the rate may be too high. On AlN that reaction may have an easier way than the one that is given, so the rate may be too low. Its calculated uptake is at least tenfold faster on Ru(0001) by all 3 methods."}}